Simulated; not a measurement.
{"formula": "Li2Ti3S6", "space_group": "C2/m", "property": "band gap", "method": {"name": "HSE06, without phonons or spin–orbit coupling", "program": "dft", "known_error": "In our tests on 44 magnetic insulators of 3d metals, HSE06 missed the measured gap, mostly an edge of absorption, by 0.7 eV on average, and was usually too wide."}, "notes": ["Whether the gap is direct is judged in the zone of the magnetic cell, which is twice as large as the crystal's primitive cell and folds its bands.", "HSE06 can hold up moments and open a false gap in a compound that is really a metal, as many with one d electron or a mixed valence are.", "The remaining notes are on the crystal's structure and ground state.", "Without a U, r²SCAN can turn an insulating sulfide or selenide with moments into a metal, as r²SCAN did GaV₄S₈ in our tests, though most such metals had no gap in HSE06 either.", "r²SCAN can give a metal moments that are too large, or that the real one lacks, and can choose the wrong order."], "caution": "Some of these results are doubtful; see the notes after them.", "structure": {"cell": {"a": 6.012, "b": 10.412, "c": 6.457, "beta": 108.04}, "sites": [["Li", "4g", 0, 0.1671, 0], ["Ti", "2c", 0, 0, 0.5], ["Ti", "4h", 0, 0.3344, 0.5], ["S", "4i", 0.2555, 0, 0.2677], ["S", "8j", 0.2434, 0.167, 0.7315]], "relaxed_in": "r²SCAN", "starting_structure": "a calculated one from the Alexandria database"}, "values": {"band_gap_eV": 0.59, "gap_type": "indirect", "least_direct_gap_eV": 0.93, "sizes_of_the_largest_moments_within_atomic_spheres_μB": {"Ti": 0.7}}, "ground_state": {"method": "r²SCAN", "program": "dft", "energy_above_hull_meV_per_atom": 2, "band_gap_eV": 0.0, "magnetic_order": "antiferromagnetic", "kind_of_order_is_decided_in_this_method": false}, "notes_on_the_results": {"notes": ["HSE06's state is the lower of two that were found with the d or f orbitals filled differently, by 3 meV per atom.", "The structure was relaxed as a metal's, since r²SCAN leaves it no gap.", "The remaining notes are on the crystal's structure and ground state.", "The magnetic order is undecided, since the lowest states are too close to rank with confidence."]}, "run_times": {"this_property": ["HSE06 single point with band energies (22 atoms, 45 k-points, bands at 12 k-points, spin-polarised): 2.1 min on 16 vCPUs (AMD EPYC).", "HSE06 single point with band energies, 2 runs (22 atoms, 45 k-points, spin-polarised): 2.2 min (bands at 7 k-points) and 2.6 min (bands at 12 k-points) on 32 vCPUs (Intel Xeon).", "PBEsol+U single point, 6 runs (22 atoms, 9 k-points, spin-polarised): 6 to 23 s each on 4 vCPUs (Intel Xeon), summing to 66 s.", "PBEsol+U search for the lowest filling of the orbitals (22 atoms, 9 k-points, spin-polarised, light settings): 3.8 min on 4 vCPUs (Intel Xeon).", "Together these used 3.4 vCPU-hours."]}}